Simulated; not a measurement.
{"formula": "BaPbSi2O6", "space_group": "Cmcm", "property": "vacancy", "of": {"defect": "Si vacancy", "charge": 0}, "method": {"name": "r²SCAN supercell, relaxed in a fixed cell", "program": "dft", "known_error": "In 25 pure metals the vacancy's energy was 0.3 eV from the measured one on average and up to 1.1 eV off, and five vacancies other than O's in compounds with a gap were 0.2 to 1.1 eV too low; no alloy or metallic compound was checked, and of magnetic compounds only two oxides, whose O vacancies were 0.3 and 0.9 eV too high."}, "notes": ["Only the neutral defect was calculated, though in a crystal with a gap a charged one may cost less.", "The values leave out spin–orbit coupling.", "The remaining notes are on the crystal's structure and ground state.", "The gap in r²SCAN is typically 20 to 30% too narrow, by our tests.", "With spin–orbit coupling a gap in r²SCAN is usually too narrow, so it needn't be nearer the real one than the gap without."], "structure": {"cell": {"a": 5.527, "b": 15.481, "c": 7.326}, "sites": [["Ba", "4c", 0, 0.281, 0.25], ["Pb", "4c", 0, 0.5743, 0.25], ["Si", "8f", 0, 0.1043, 0.5298], ["O", "4a", 0, 0, 0], ["O", "4c", 0, 0.876, 0.25], ["O", "16h", 0.2422, 0.1476, 0.0504]], "relaxed_in": "r²SCAN", "starting_structure": "a measured one from the Crystallography Open Database"}, "values": {"formation_energy_with_its_atom_put_in_its_element_eV": null, "element_as": null, "change_of_net_moment_muB": null}, "ground_state": {"method": "r²SCAN", "program": "dft", "energy_above_hull_meV_per_atom": 0, "magnetic_order": "none"}, "notes_on_the_results": {"notes": ["Its energy isn't settled. Of the 50 atoms over 5.1 Å away, it moves 1 by more than the 0.5 Å that is allowed. The largest such move is O's 0.79 Å, so the supercell may be too small for it, or the crystal unstable. In a supercell of 80 atoms that repeats every 11.0 Å, the calculation gave 12.73 eV for the vacancy, against Si (space group Fd-3m). A lone vacancy's energy in this crystal may be very different, so nothing here counts as a value. A learned potential (PET-OMat) gave DFT its first guess. Nine further starting structures for DFT had a new bond or two between the vacancy's anions, or one anion moved into the empty site. One of the first kind gave the lowest form."]}, "run_times": {"this_property": ["The learned potential PET-OMat, relaxations of a supercell with a vacancy (79 atoms, 1 defect position): 6.7 min on 16 vCPUs (AMD EPYC).", "r²SCAN relaxation in a fixed cell, 13 runs (9 k-points): from 28 s (80 atoms, 8 steps) to 4.1 min (79 atoms, 23 steps) on 16 vCPUs, summing to 33 min.", "r²SCAN single point, 27 runs: from 25 s to 98 s (both of those: 79 atoms, 9 k-points, spin-polarised) on 16 vCPUs, summing to 27 min.", "r²SCAN single point, 2 runs (20 atoms): 24 s (36 k-points) and 28 s (48 k-points) on 4 vCPUs (Intel Xeon).", "Together these used 18 vCPU-hours.", "Its runs, timed or not, include those on the perfect crystal, but not any shared ones behind its element's energy."]}}